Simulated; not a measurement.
{"formula": "Mn2I3Cl", "space_group": "C2/m", "property": "electric field gradients and quadrupole couplings", "method": {"name": "r²SCAN+U+rVV10 (U = 1.7 eV on Mn)", "program": "dft", "known_error": "In our tests on 74 crystals, none a known magnet or with a U, 83 quadrupole couplings lay typically 10% from the measured ones, but small ones can be far off, and in four salts with nearly degenerate d orbitals Fe's Mössbauer splittings were mostly 1.6 to 3 times too large."}, "notes": ["The gradients are for atoms at rest. Vzz is the tensor's principal value of largest size. A coupling is the size of eQVzz/h, for the isotope's tabulated quadrupole moment Q (Stone, IAEA, INDC(NDS)-0833, 2021). A site's number counts its element's sites in the structure's order.", "Spin–orbit coupling is left out, which can move the gradients at and beside I. In our tests it moved some heavy elements' by next to nothing, and Bi's in Bi₂Se₃ by over half.", "The gradients are those of the magnetic state, whose order, uneven filling of the orbitals or slight distortion can give a site a gradient or an asymmetry that the structure's symmetry forbids. Where it makes a site's atoms differ, the largest is given. An NQR line leaves out the hyperfine field of that order, which would split it.", "The remaining notes are on the crystal's structure and ground state.", "In our tests on five chlorides and bromides, the gap in r²SCAN with a U was up to 1.5 eV too narrow.", "r²SCAN+U+rVV10 can choose the wrong magnetic order, or give one to a crystal that really has none."], "caution": "Some of these results are doubtful; see the notes after them.", "values": {"sites": {"Mn1": {"Vzz_1e21_V_per_m2": -1.44, "asymmetry": 0.91, "isotope": "55Mn", "quadrupole_coupling_size_MHz": 11.5, "highest_NQR_line_MHz": 3.08}, "Mn2": {"Vzz_1e21_V_per_m2": 0.79, "asymmetry": 0.52, "isotope": "55Mn", "quadrupole_coupling_size_MHz": 6.28, "highest_NQR_line_MHz": 1.8}, "I1": {"Vzz_1e21_V_per_m2": 0.91, "asymmetry": 0.73, "isotope": "127I", "quadrupole_coupling_size_MHz": 15.1, "highest_NQR_line_MHz": 4.17}, "I2": {"Vzz_1e21_V_per_m2": 1.56, "asymmetry": 0.26, "isotope": "127I", "quadrupole_coupling_size_MHz": 25.9, "highest_NQR_line_MHz": 7.68}, "I3": {"Vzz_1e21_V_per_m2": 4.23, "asymmetry": 0.31, "isotope": "127I", "quadrupole_coupling_size_MHz": 70.3, "highest_NQR_line_MHz": 20.7}, "Cl": {"Vzz_1e21_V_per_m2": -4.56, "asymmetry": 0.41, "Vzz_axis": "at 65° to its shortest bond (to Mn)", "isotope": "35Cl", "quadrupole_coupling_size_MHz": 9.01, "highest_NQR_line_MHz": 4.62}}}, "structure": {"cell": {"a": 17.825, "b": 4.054, "c": 13.805, "beta": 128.85}, "sites": [["Mn", "4i", 0.2446, 0, 0.1232], ["Mn", "4i", 0.2541, 0, 0.6319], ["I", "4i", 0.1192, 0, 0.1871], ["I", "4i", 0.3715, 0, 0.5464], ["I", "4i", 0.3752, 0, 0.0705], ["Cl", "4i", 0.167, 0, 0.7258]], "relaxed_in": "r²SCAN+U+rVV10 (U = 1.7 eV on Mn)", "starting_structure": "a calculated one from the Alexandria database"}, "ground_state": {"method": "r²SCAN+U+rVV10", "program": "dft", "energy_above_hull_meV_per_atom": 21, "magnetic_order": "antiferromagnetic"}, "notes_on_the_results": {"notes": ["By Löwdin's projections, Cl's p orbital along the axis of Vzz holds 1.92 electrons, and the two across it 1.86 each on average. These counts move charge from anions to cations, so they compare only between sites with like neighbours, and to about 0.03 electron. In our tests an imbalance of under 0.2 electron followed the gradient poorly.", "Where the asymmetry is near 1, Vzz's sign and axis say little."]}, "run_times": {"this_property": ["r²SCAN+U+rVV10 single point with electric field gradients (12 atoms, 120 k-points, spin-polarised): 1.8 min on 16 vCPUs (Intel Xeon).", "r²SCAN+U+rVV10 single point (12 atoms, 120 k-points, spin-polarised): 85 s on 16 vCPUs (Intel Xeon).", "Together these used 51 vCPU-minutes."]}}